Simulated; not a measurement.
{"conductor": "Ag (fcc)", "grain_boundary": "asymmetric 35.4° boundary (1 -4 1)/(-11 -4 5) (Σ27)", "series": ["Asymmetric high-angle grain boundaries in Ag (fcc)", "The asymmetric 35.4° boundary (1 -4 1)/(-11 -4 5) (Σ27) in cubic conductors"], "method_of_the_energies": "Plane-wave PAW DFT in our DFT code, at 0 K, without vibrations or spin–orbit coupling. The periodic cell has 197 atoms, and two boundaries about 16 Å apart, which an inversion makes alike. r²SCAN relaxed its atoms (to 0.015 eV/Å, on a coarser mesh, and without the program's test for saddles) and its third vector. The energies are single points on a mesh of 88 k-points in the whole zone, in 2 layers along the normal, with a Gaussian smearing of 0.15 eV extrapolated to none, and with the search for lower electronic states on. Those in PBEsol and RPBE are on r²SCAN's structures, scaled evenly to each method's own bulk volume. The plane waves fade out smoothly around 450 eV in r²SCAN, 450 eV in PBEsol and 450 eV in RPBE. The boundary's energy is the excess over the perfect crystal, on the same k-points in the plane, so that much of their error cancels.", "method_of_the_resistance": "Landauer transmission at zero bias between two semi-infinite perfect crystals, from plane-wave PAW DFT in our DFT code, in r²SCAN, PBEsol and LAK (the meta-GGA of Lebeda, Aschebrock and Kümmel), all on one structure. The junction's potential comes from a slab of 285 atoms, with about 15 Å or more of each crystal, k-points that span 38 Å or more, a Gaussian smearing of 0.1 eV and no search for lower electronic states. Each crystal's potential comes from a bulk run of its own. The plane waves fade out smoothly around 420 eV in r²SCAN, 330 eV in PBEsol and 570 eV in LAK. The conductance per area, G, is averaged over the electrons' energies at 300 K, with the atoms at rest, and is summed over 50 inequivalent k-points in r²SCAN, on a fixed mesh of 12×8. With G₁ and G₂ the perfect crystals' ballistic conductances, the specific resistance is 1/G − (1/G₁ + 1/G₂)/2, a formula that takes the arriving electrons' directions to be randomised. 1 fΩ m² is 10⁻¹⁵ Ω m². The junction is one boundary of the periodic cell, cut midway to the next on each side, and not relaxed again. The program's second, refined self-consistent run was left out.", "structure_found_by": "Learned potentials only proposed the structures. 2 independent searches, and one more from their best, made 2,889 trials on the learned NEP89 and PET-MAD-XS, many with annealing, that varied the grains' slide and the boundary's number of atoms. The learned PET-MAD ranked the best. r²SCAN relaxed 5 candidates, and this is the lowest that ended soundly, as the relaxation's mesh ranked them. No larger repeat was tried, and the search kept the boundary to a layer about 10 Å thick.", "tests": "These tests began from our usual meshes, which have a single layer of k-points along the normal. We tested one randomly drawn high-angle boundary in each of nine conductors, in r²SCAN. Grains about 1.7 times as thick changed the energy by at most 3%. Outside MoSi2, they changed the resistance by 4% in Cu and by under 2% in the rest. In six, 18 Å of each crystal in place of 11, and a finer sum over k-points, each changed the resistance by under 1%. MoSi2's changed by 7% with a longer slab and by 2% with a finer sum. Searches twice as long, from other seeds, changed the energy by at most 1.9% for eight boundaries in elemental metals and eight in compounds, but two of their resistances by 5 and 9%. For one boundary each in CoAl, RhAl, IrAl, NiSi and NiSi2, 22 Å of each crystal in place of 15 changed the resistance by at most 0.4%, though a crystal's potential had strayed by up to 0.5 eV. On 15 ordered grain boundaries in 11 conductors, 25 Å of each crystal in the slab changed the resistance by at most 0.5%. As a second code, SIESTA with TBtrans repeated 21 of our smaller general boundaries and faults in PBEsol, on the same structures and by the same formula. Of those, 9 had guests, and all were drawn at random. Our DFT code's whole resistance differed from SIESTA's by a median 0.9%, and by at most 19%.", "lab_check": "This method missed its lab check. As a share of what measured polycrystals show for each boundary crossed, which is itself uncertain by up to twofold, the median resistance of three to five clean general boundaries was about 110% in Al, 30% in Cu and 30% in Ni. Against less certain measurements it was about 110% in Ag, 50% in Au and 90% in Mo. In Zn the search gave too few boundaries to compare. Earlier studies by this method missed too, as real boundaries in bulk metals resisted more than the calculated ones. These energies haven't been compared with measurements.", "geometry": {"chosen": "At random, from the boundaries with unlike planes on the two sides that fit a small periodic cell, are turned by over 15° and lie over 10° from a symmetric one, leaving out those near Σ3 to Σ11. It stands for a general boundary, but isn't a draw from a real film's.", "lower grain": {"plane": "(1 -4 1)", "along_x": "[1 0 -1]"}, "upper grain": {"plane": "(-11 -4 5)", "along_x": "[1 -4 -1]"}, "disorientation_deg": 35.4, "that_smallest_equivalent_rotation's_axis_from_the_boundary's_normal_deg": 18, "sigma": 27, "largest_strain_of_either_grain_in_the_plane_percent": 0.0, "r²SCAN_lattice_constants_A": [4.105, 4.105, 4.105]}, "energy_J_m2": {"r²SCAN": 0.59, "PBEsol": 0.7, "RPBE": 0.47}, "resistance": {"r²SCAN": {"specific_resistance_fOhm_m2": 0.159, "conductance_per_fOhm_m2": 0.7678, "perfect_crystal's_ballistic_conductance_per_fOhm_m2": {"lower grain": 0.876, "upper grain": 0.873}, "percent_of_channels_reflected": {"lower grain": 12.4, "upper grain": 12.1}, "percent_that_must_reflect_for_want_of_a_channel_at_the_same_wavevector_of_this_cell": {"lower grain": 3.0, "upper grain": 2.0}, "change_in_the_resistance_on_every_other_k_point_percent": -4.0}, "PBEsol": {"specific_resistance_fOhm_m2": 0.173, "conductance_per_fOhm_m2": 0.7572, "perfect_crystal's_ballistic_conductance_per_fOhm_m2": 0.871, "percent_of_channels_reflected": 13.1, "percent_that_must_reflect_for_want_of_a_channel_at_the_same_wavevector_of_this_cell": 3.0, "change_in_the_resistance_on_every_other_k_point_percent": -1.0}, "LAK": {"specific_resistance_fOhm_m2": 0.15, "conductance_per_fOhm_m2": 0.7725, "perfect_crystal's_ballistic_conductance_per_fOhm_m2": {"lower grain": 0.875, "upper grain": 0.872}, "percent_of_channels_reflected": {"lower grain": 11.7, "upper grain": 11.4}, "percent_that_must_reflect_for_want_of_a_channel_at_the_same_wavevector_of_this_cell": {"lower grain": 2.0, "upper grain": 2.0}, "change_in_the_resistance_on_every_other_k_point_percent": -4.2}}, "its_range_across_methods_as_percent_of_their_mean": 14.7, "resistivity_that_one_such_boundary_across_a_line_every_10_nm_would_add_uOhm_cm": {"r²SCAN": 1.59, "PBEsol": 1.73, "LAK": 1.5}, "resistance_over_that_of_a_wall_that_scatters_every_electron_at_random": {"r²SCAN": 0.14, "PBEsol": 0.15, "LAK": 0.13}, "copper_by_the_same_methods": {"of": "the same boundary", "specific_resistance_fOhm_m2": {"r²SCAN": 0.167, "PBEsol": 0.168, "LAK": 0.171}, "this_one's_over_that": {"r²SCAN": 0.95, "PBEsol": 1.0, "LAK": 0.88}}, "another_form_of_this_boundary": {"about": "In r²SCAN, the next form, as the relaxation's mesh ranked them.", "energy_J_m2": 0.59, "specific_resistance_fOhm_m2": 0.161}, "the_boundary": {"about": "In r²SCAN, against the perfect crystal with as many atoms. An atom is disturbed if its dozen or so nearest neighbours lie, as a root mean square, over 0.29 Å from their places on either side.", "repeat's_area_A2": 107.2, "excess_volume_A3_per_A2": 0.34, "disturbed_atoms_per_nm2": 33.6, "thickness_of_their_layer_A": 6.9, "change_in_pairs_within_3.5_A_per_nm2": {"Ag–Ag": -14.0}, "shortest_distances_A": {"Ag–Ag": {"here": 2.67, "in_the_bulk": 2.9}}, "roomiest_hole's_distance_to_its_atoms_A": {"here": 2.29, "in_the_bulk": 2.05}}, "structure": {"repeat_in_the_plane_A": [[8.7081, 0.0, 0.0], [2.9027, 12.3151, 0.0]], "lower_crystal": {"fills_the_heights_below_A": 0.0, "vectors_A": [[-2.9027, 0.0, 0.0], [0.0, -12.3151, 0.0], [1.4514, -4.7892, 0.4838]], "atoms_A": [["Ag", 5.08, 8.552, -0.242]]}, "atoms_between_A": [["Ag", 6.555, 3.794, 0.29], ["Ag", 3.641, 3.781, 0.299], ["Ag", 9.477, 3.785, 0.315], ["Ag", 7.986, 11.285, 0.658], ["Ag", 10.86, 11.28, 0.66], ["Ag", 5.068, 11.262, 0.68], ["Ag", 3.604, 6.479, 1.202], ["Ag", 6.538, 6.489, 1.217], ["Ag", 9.456, 6.509, 1.238], ["Ag", 5.103, 1.755, 1.752], ["Ag", 7.976, 1.745, 1.753], ["Ag", 2.192, 1.744, 1.772], ["Ag", 3.557, 9.185, 2.077], ["Ag", 6.519, 9.211, 2.091], ["Ag", 9.385, 9.238, 2.103], ["Ag", 8.053, 4.458, 2.692], ["Ag", 5.085, 4.431, 2.703], ["Ag", 2.226, 4.458, 2.785], ["Ag", 6.577, 11.983, 3.035], ["Ag", 3.585, 11.959, 3.035], ["Ag", 9.407, 12.008, 3.129], ["Ag", 5.007, 7.157, 3.595], ["Ag", 7.997, 7.247, 3.622], ["Ag", 2.201, 7.152, 3.756], ["Ag", 0.705, 2.422, 4.187], ["Ag", 3.681, 2.401, 4.258], ["Ag", 6.565, 2.435, 4.329], ["Ag", 5.03, 9.909, 4.347], ["Ag", 10.756, 9.836, 4.447], ["Ag", 7.888, 9.974, 4.582], ["Ag", 6.619, 5.216, 4.914], ["Ag", 9.568, 5.181, 5.249], ["Ag", 3.72, 5.054, 5.278], ["Ag", 2.254, 0.227, 5.335], ["Ag", 8.045, 0.247, 5.479], ["Ag", 5.128, 0.346, 5.691], ["Ag", 6.237, 8.025, 5.946], ["Ag", 9.228, 7.905, 6.09], ["Ag", 3.592, 10.287, 6.612], ["Ag", 1.961, 2.772, 6.649], ["Ag", 3.291, 7.442, 6.838], ["Ag", 5.134, 2.886, 6.925], ["Ag", 9.439, 10.523, 6.955], ["Ag", 7.865, 3.862, 6.963], ["Ag", 6.66, 10.608, 7.178], ["Ag", 5.654, 5.724, 7.348], ["Ag", 1.77, 0.149, 7.961], ["Ag", 7.954, 1.362, 7.963], ["Ag", 9.499, 6.091, 8.139], ["Ag", 3.219, 4.76, 8.143], ["Ag", 7.296, 7.873, 8.465], ["Ag", 5.507, 0.313, 8.682], ["Ag", 4.798, 9.321, 8.796], ["Ag", 11.108, 11.065, 9.024], ["Ag", 3.367, 2.065, 9.107], ["Ag", 0.85, 3.441, 9.259], ["Ag", 2.214, 8.254, 9.489], ["Ag", 7.204, 5.089, 9.513], ["Ag", 4.698, 6.732, 9.694], ["Ag", 8.588, 9.968, 9.793], ["Ag", 6.189, 11.51, 10.1], ["Ag", 7.066, 2.377, 10.39], ["Ag", 0.839, 0.842, 10.437], ["Ag", 4.746, 4.025, 10.534], ["Ag", 2.266, 5.582, 10.696], ["Ag", 8.636, 7.18, 10.86], ["Ag", 6.257, 8.757, 11.104], ["Ag", 3.802, 10.343, 11.294], ["Ag", 9.982, 11.997, 11.386], ["Ag", 4.702, 1.253, 11.502], ["Ag", 2.333, 2.874, 11.724], ["Ag", 8.607, 4.409, 11.875], ["Ag", 6.202, 6.036, 12.044], ["Ag", 3.733, 7.644, 12.166], ["Ag", 10.041, 9.239, 12.249], ["Ag", 7.631, 10.825, 12.509], ["Ag", 2.327, 0.11, 12.729], ["Ag", 8.574, 1.718, 12.896], ["Ag", 6.157, 3.301, 12.978], ["Ag", 3.757, 4.919, 13.136], ["Ag", 10.046, 6.493, 13.297], ["Ag", 7.661, 8.081, 13.491], ["Ag", 5.229, 9.677, 13.667], ["Ag", 2.775, 11.287, 13.796], ["Ag", 6.151, 0.574, 13.963], ["Ag", 3.755, 2.173, 14.135], ["Ag", 1.345, 3.76, 14.301], ["Ag", 7.636, 5.343, 14.449], ["Ag", 5.216, 6.955, 14.595], ["Ag", 2.778, 8.556, 14.732], ["Ag", 9.079, 10.143, 14.913], ["Ag", 6.668, 11.738, 15.121], ["Ag", 1.341, 1.022, 15.289], ["Ag", 7.616, 2.625, 15.432], ["Ag", 5.203, 4.222, 15.566], ["Ag", 2.792, 5.813, 15.722], ["Ag", 9.092, 7.401, 15.897], ["Ag", 6.676, 9.002, 16.074], ["Ag", 4.242, 10.603, 16.224]], "upper_crystal": {"fills_the_heights_above_A": 16.304, "vectors_A": [[8.7081, 0.0, 0.0], [2.9027, 12.3151, 0.0], [-2.4189, 1.5964, 0.1613]], "atoms_A": [["Ag", 1.339, -1.713, 16.224]]}}, "run_times": ["r²SCAN relaxation of the bulk, in our DFT code (1 atoms): 7 s on 16 vCPUs (AMD EPYC).", "search for the boundary's low forms, on the learned potentials NEP89, PET-MAD-XS and PET-MAD, 3 runs: 1,866 to 1,874 s each on 32 vCPUs (AMD EPYC).", "r²SCAN relaxation of a form of the boundary, in our DFT code, 5 runs (187 to 197 atoms): 29 to 52 s each on one H100.", "r²SCAN single points of the grains' perfect crystals, in our DFT code, 2 runs (1 atoms): 9 to 13 s each on one H100.", "r²SCAN single point of the bicrystal, in our DFT code, 2 runs (187 to 197 atoms): 104 s each on one H100.", "PBEsol relaxation of the bulk, in our DFT code (1 atoms): 7 s on one H200.", "PBEsol single point of the bicrystal, in our DFT code (197 atoms): 71 s on one H100.", "PBEsol single points of the grains' perfect crystals, in our DFT code (1 atoms): 13 s on one H100.", "RPBE relaxation of the bulk, in our DFT code (1 atoms): 9 s on one H200.", "RPBE single point of the bicrystal, in our DFT code (197 atoms): 69 s on one H100.", "RPBE single points of the grains' perfect crystals, in our DFT code (1 atoms): 11 s on one H100.", "r²SCAN transmission in our DFT code, 2 runs (281 to 285 atoms): 136 to 138 s each on one H100.", "PBEsol transmission in our DFT code (285 atoms): 120 s on one H100.", "LAK transmission in our DFT code (285 atoms): 219 s on one H100."]}